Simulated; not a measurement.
{"formula": "SrVSi2O7", "space_group": "Cmcm", "property": "magnetic ordering temperature, exchange couplings and magnons", "method": {"name": "r²SCAN+U (U = 1 eV on V) fit to collinear orders' energies, with a classical Monte Carlo", "program": "The DFT code and UppASD 6.0.2", "known_error": "On oxides and fluorides with a U it was mostly too low, and came within a quarter of the measured ordering temperature for 7 of 9 in our first test but only 1 of 11 in a second, where it gave 0.1 to 2 times the measured one, and it was far too high for a ferromagnetic iodide."}, "notes": ["These values belong to the calculated collinear order, which may well not be the real one, and another order would have others.", "The couplings are from the energies of collinear orders, with the relaxed crystal held. 16 runs were made, in cells of up to 44 atoms. The k-meshes have 24 to 48 points.", "The model leaves out anisotropy, which can hold a collinear order against a small gain.", "The Curie–Weiss temperature is much rougher than an ordering temperature, and can have the wrong sign where couplings compete.", "A coupling's neighbours are the number of such pairs that an atom of its first site has, on average.", "With the same couplings, quantum spins S would have mean-field and Curie–Weiss temperatures (S + 1)/S times as large as these classical ones.", "With a U the couplings and magnons may still be too strong. Classical spins order too low, which can hide that in the temperature.", "The remaining notes are on the crystal's structure and ground state.", "r²SCAN+U can choose the wrong magnetic order, or give one to a crystal that really has none.", "A U can give moments to a compound with one d electron that really has none, as it does the metal SrVO₃, and VO₂, whose ions really pair."], "structure": {"cell": {"a": 5.311, "b": 14.597, "c": 7.034}, "sites": [["Sr", "4c", 0, 0.2956, 0.25], ["V", "4c", 0, 0.6077, 0.25], ["Si", "8f", 0, 0.1086, 0.5237], ["O", "4a", 0, 0, 0], ["O", "4c", 0, 0.4976, 0.25], ["O", "4c", 0, 0.8617, 0.25], ["O", "16h", 0.2523, 0.1537, 0.062]], "relaxed_in": "r²SCAN+U (U = 1 eV on V)", "starting_structure": "a measured one from the Crystallography Open Database"}, "values": {"neel_temperature_K": 0.6, "mean_field_temperature_K": 6.3, "curie_weiss_temperature_K": -6.2, "model_keeps_the_order": false, "magnon_bandwidth_meV": null, "mean_spins_with_what_they_induce_μB": {"V": 1.0}, "chief_couplings": [{"pair": "V–V", "distance_Å": 4.72, "neighbours": 2, "spins": "opposed", "J_meV": -0.02}, {"pair": "V–V", "distance_Å": 5.31, "neighbours": 2, "spins": "opposed", "J_meV": -0.8}, {"pair": "V–V", "distance_Å": 6.06, "neighbours": 4, "spins": "half opposed", "J_meV": 0.0}, {"pair": "V–V", "distance_Å": 7.03, "neighbours": 2, "spins": "parallel", "J_meV": 0.0}, {"pair": "V–V", "distance_Å": 7.1, "neighbours": 4, "spins": "parallel", "J_meV": 0.0}, {"pair": "V–V", "distance_Å": 7.77, "neighbours": 4, "spins": "half opposed", "J_meV": 0.01}, {"pair": "V–V", "distance_Å": 8.81, "neighbours": 4, "spins": "opposed", "J_meV": 0.0}]}, "ground_state": {"method": "r²SCAN+U", "program": "dft", "energy_above_hull_meV_per_atom": 0, "magnetic_order": "antiferromagnetic"}, "notes_on_the_results": {"notes": ["They are fitted to E = −Σ J e·e over pairs of unit vectors, so a positive J favours parallel spins. There are 7 couplings, out to 8.8 Å, which take in those of longer bonds. The fit misses the energies by 0.00 meV per spin, where those energies span 1.6 meV per spin.", "All of one atom's couplings add up to: V +1.61 meV. In such a sum each counts as positive where it favours this order. In the model, parallel spins lie 1.6 meV per spin above this order, with the structure held.", "Cooled in UppASD, the model ends in a spiral or canted state, under 0.01 meV per spin below this order. That gain is 0.5% of the cooled state's energy. In that state the V–V pairs at 4.72 Å that are opposed in this order have a mean cosine of −0.50, and the V–V pairs at 8.81 Å that are opposed in this order have a mean cosine of +0.50.", "In a classical Monte Carlo (UppASD) the cooled state orders at 0.60 K, against 6.3 K in mean field. That state isn't the collinear order that was calculated, but is nearly level with it and has no net moment either, so its temperatures are taken for the crystal's. Its layers or chains are hardly coupled, or their couplings cancel, and a lone layer or chain of such spins never quite orders. So the Monte Carlo's figure is only an estimate: the temperature at which the order spreads across the finite sample that was simulated, or across one of its layers. Whether and where the real crystal orders would depend on its anisotropy and on quantum fluctuations, which are left out."]}, "run_times": {"this_property": ["r²SCAN+U single point, 14 runs (44 atoms, spin-polarised): from 14 s (24 k-points) to 55 s (3×3×3 k-mesh) on 16 vCPUs (AMD EPYC), summing to 6.8 min.", "r²SCAN+U single point, 2 runs (22 atoms, 48 k-points, spin-polarised): 27 to 42 s each on 4 vCPUs (AMD EPYC).", "UppASD, classical Heisenberg Monte Carlo temperature scan with the model's ground state (4 spins and 44 couplings per cell, supercells of some thousands of spins): 36 s on 16 vCPUs (Intel Xeon).", "Together these used 2.0 vCPU-hours."]}}